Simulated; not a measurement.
{"material": "amorphous SiO₂/largely crystalline HfO₂ with an oxide layer of 75% Pr and 25% P", "family": "dipole layers between amorphous silica and largely crystalline hafnia", "design": {"dopant": "Pr", "codopant": "P", "share": 25}, "added_cations_1e14_per_cm2": {"P": 1.81, "Pr": 5.44}, "method": "Learned potentials made this structure. NEP89 quenched the two films, and PET-MAD relaxed them, and then, with every mass set to 25 u, melted the middle of the stack at 5000 K, held it at 3200 K for 4.5 ps, cooled it to 1400 K in 9 ps and then to 100 K, and relaxed it. r²SCAN in our DFT code at 500 eV (PAW, Γ point, dipole correction) then relaxed it for up to 12 steps, towards 0.12 eV/Å. Atoms tagged 0 stayed where the potentials put them, and those tagged 2 moved as one body. The undoped stacks' and crystalline oxides' values were calculated beforehand in our DFT code, with the same PAW files. A threshold shift is the vacuum step of a blank, which is the same stack with a layer of HfO₂, less this stack's. The learned potential is poor for open 4f shells, so it melted La in place of Pr, and only the DFT relaxation tells the two apart. There Pr is trivalent, with its 4f electrons held in the core, so their levels are left out of the gap. In trials with P alone, no chain of bonds joined the silica to the hafnia in 3 of 16 cells. The shift of such a cell is that of two separate faces with the oxide between them, and not of a bonded gate stack.", "check_against_measurements": "This method missed its check: for six elements, differences between mean shifts were 0.32 V off, where 0.25 was allowed and predicting no change gives 0.44. That supports a large change's direction, and not its size. The other quantities are unchecked. No measured shift was compared for P. No measured shift was compared for Pr.", "limits": "There is no silicon channel, gate metal or fixed charge, and the layer was put at the interface by hand. The potentials have no explicit long-range electrostatics. PET-MAD's energies favour large dipoles more than r²SCAN's do, so it probably exaggerates differences between layers. The slab's free faces can set its gap. The melt's height is fixed by an assumed volume for each oxide, which the added thickness mostly repeats.", "note": "This is one small glass. Its step scatters from glass to glass by 0.6 to 1.2 V, depending on the layer, so only the mean of many is a prediction. A state's shares are as our DFT code divides it among the atoms, and another division would give other shares.", "caution": "Some of these results are doubtful; see the notes after them.", "zero_of_the_shifts": "The blank only adds HfO₂ to HfO₂, which should shift nothing, yet its vacuum step lies 0.26 ± 0.05 V from that of the stack with no layer, for an unknown cause. So the zero of these shifts is unsure by about that much, and those from the blank were mostly more negative than the measured ones.", "threshold_shift_of_all_cells_V": {"mean": -0.484, "standard_error": 0.085, "cells": 127, "mean_from_the_stack_with_no_layer": -0.223}, "r2SCAN": {"vacuum_step_hafnia_less_silica_eV": -2.37, "slab_gap_eV": 3.47, "highest_filled_state_shares": {"Si": 0.02, "O": 0.94, "Hf": 0.0, "Pr": 0.04, "P": 0.0}, "lowest_empty_state_shares": {"Si": 0.0, "O": 0.41, "Hf": 0.59, "Pr": 0.0, "P": 0.0}, "threshold_shift_V": 0.974, "largest_force_left_eV_per_angstrom": 1.047, "dopants": {"P": {"effective_coordination_number": 3.96, "oxygen_bond_angstrom": 1.55, "share_of_its_oxygens_on_Si": 0.0, "share_of_its_oxygens_on_Hf": 0.5}, "Pr": {"effective_coordination_number": 5.46, "oxygen_bond_angstrom": 2.417, "share_of_its_oxygens_on_Si": 0.4, "share_of_its_oxygens_on_Hf": 0.52}}, "Si_O_Si_bridges": 44, "oxygens_on_one_Si": 8, "O_O_bonds": 0}, "structure_from_the_learned_potentials": {"cell_angstrom": [10.5, 10.5, 30.0], "elements": "Si O O Si O O O O O O O O O O Si O O O O Si O Si O Si O O O Si O O Si O Si Si O O O O O Si O O Si Si Si Si Si O O O O O O Si Si O O O Si Si Si Si O O O O O O Si Si O O O O Hf O O Hf Hf O O Hf O O O O O Hf Hf O O Hf Hf O O Hf O O O O O Hf O O O Hf Hf Hf O O Hf O O O Hf O O O O O O O O Hf O Hf Hf Hf Hf O O O O O O O O Hf Hf Hf Hf O O O Pr O Pr O Pr Pr O O O O Pr O O P Pr O O O O P O O", "tags": "1001111100110100100000001010110110011001000101000001100100111100111110012212212222211111122211212111212122211212122211221122112121112212122211111111111111111111111111", "positions_angstrom": [[5.295, 5.22, 10.127], [6.033, 1.217, 6.526], [3.886, 8.082, 8.842], [3.018, 5.16, 12.212], [0.524, 2.658, 11.689], [9.862, 7.519, 10.717], [10.28, 1.31, 9.623], [6.339, 4.056, 10.526], [4.447, 2.524, 8.252], [1.002, 2.716, 5.489], [2.571, 3.766, 12.89], [7.701, 1.732, 10.7], [8.086, 0.843, 8.212], [1.663, 7.721, 10.021], [3.244, 1.565, 8.782], [6.092, 9.52, 8.058], [1.636, 6.023, 11.892], [9.304, 9.105, 8.26], [6.905, 5.936, 6.254], [1.547, 9.244, 6.093], [5.449, 5.414, 8.505], [9.769, 4.477, 8.722], [0.288, 3.91, 7.621], [2.596, 6.413, 6.216], [7.5, 7.844, 9.903], [10.462, 9.365, 5.814], [8.77, 9.967, 10.534], [6.982, 0.121, 7.228], [3.981, 5.798, 13.429], [3.825, 4.866, 10.814], [2.14, 1.703, 6.104], [4.766, 1.696, 18.229], [4.64, 5.575, 14.952], [4.805, 9.402, 9.029], [7.857, 9.764, 6.16], [8.837, 3.63, 9.688], [0.252, 9.788, 14.232], [8.753, 5.523, 8.031], [1.642, 5.239, 5.618], [1.213, 2.922, 13.12], [5.622, 3.816, 6.353], [9.032, 7.354, 6.197], [8.516, 5.862, 6.467], [6.335, 8.016, 11.026], [4.952, 2.414, 6.702], [0.945, 1.407, 10.739], [9.152, 8.893, 6.625], [4.192, 6.049, 6.196], [2.104, 0.169, 5.552], [2.278, 7.878, 5.511], [9.487, 4.816, 5.606], [2.468, 1.732, 10.193], [0.991, 0.091, 11.683], [5.515, 5.344, 6.869], [2.284, 7.912, 8.593], [5.357, 9.283, 10.552], [2.138, 6.531, 7.771], [2.01, 1.713, 7.74], [8.693, 0.879, 9.735], [1.394, 10.376, 13.266], [0.702, 6.572, 10.633], [7.759, 3.351, 10.9], [3.814, 0.082, 8.62], [1.738, 9.137, 7.696], [0.286, 5.304, 9.738], [1.688, 1.468, 13.775], [5.549, 6.615, 10.873], [2.733, 9.502, 13.325], [8.951, 8.542, 9.811], [0.465, 4.179, 6.031], [3.65, 2.209, 5.754], [6.56, 8.276, 12.58], [7.284, 10.139, 24.445], [2.036, 3.128, 24.462], [5.367, 8.195, 19.972], [2.036, 10.133, 24.45], [4.48, 6.625, 24.511], [1.842, 8.442, 20.283], [5.909, 3.128, 22.971], [9.724, 3.132, 24.508], [7.284, 3.135, 24.438], [0.664, 10.133, 22.978], [9.725, 6.635, 24.502], [2.055, 0.065, 16.324], [1.894, 8.752, 18.331], [7.316, 8.542, 19.406], [5.854, 3.336, 20.828], [5.154, 3.551, 17.111], [6.917, 4.903, 19.782], [2.036, 6.635, 24.461], [4.48, 3.123, 24.506], [0.666, 3.134, 22.987], [3.489, 4.691, 20.531], [8.589, 3.65, 20.212], [10.049, 4.883, 22.693], [8.206, 1.281, 17.533], [2.072, 8.381, 22.498], [1.004, 10.187, 20.872], [8.956, 10.087, 20.962], [8.387, 9.965, 16.91], [7.32, 8.382, 22.493], [10.222, 4.907, 20.056], [10.047, 8.384, 22.687], [0.348, 7.099, 20.722], [2.075, 4.885, 22.505], [8.578, 8.383, 24.075], [3.328, 1.376, 24.084], [8.827, 1.559, 20.567], [1.789, 5.051, 19.71], [7.322, 4.891, 22.489], [5.192, 1.437, 20.157], [4.479, 10.125, 24.509], [8.562, 6.155, 20.152], [9.725, 10.133, 24.501], [8.575, 1.383, 24.072], [7.319, 1.384, 22.487], [7.179, 1.321, 19.419], [4.307, 4.572, 18.73], [10.048, 1.386, 22.688], [4.792, 1.376, 22.687], [5.694, 10.059, 20.905], [5.992, 6.53, 18.456], [4.798, 4.879, 22.696], [3.328, 8.375, 24.084], [3.66, 4.876, 16.11], [3.43, 0.034, 17.775], [8.576, 4.883, 24.076], [8.646, 8.194, 20.77], [5.91, 10.129, 22.976], [9.756, 1.305, 18.858], [5.625, 0.826, 13.985], [2.063, 1.69, 18.284], [2.072, 1.388, 22.499], [4.796, 8.377, 22.693], [9.4, 2.186, 16.228], [7.286, 6.634, 24.454], [3.465, 7.216, 20.16], [0.666, 6.634, 22.984], [5.915, 6.629, 22.981], [3.331, 4.876, 24.089], [1.807, 1.486, 20.21], [6.878, 3.892, 18.006], [4.87, 7.116, 15.512], [3.384, 2.714, 20.638], [8.318, 3.667, 14.619], [4.649, 8.8, 18.169], [6.896, 7.98, 17.063], [6.564, 1.886, 16.121], [0.213, 9.149, 16.373], [3.288, 6.649, 17.664], [8.161, 3.747, 12.393], [5.884, 6.449, 20.938], [0.934, 6.613, 16.563], [9.242, 7.316, 17.425], [1.22, 2.294, 16.178], [10.152, 4.993, 18.03], [4.193, 2.177, 15.702], [5.333, 1.169, 15.417], [4.792, 9.006, 13.762], [5.941, 4.617, 15.232], [0.273, 3.537, 14.252], [3.4, 0.09, 19.887], [0.452, 2.967, 20.866], [10.023, 6.076, 16.914], [4.988, 10.329, 16.149], [9.25, 5.514, 15.733]]}, "structure_after_r2SCAN": {"cell_angstrom": [10.5, 10.5, 30.0], "elements": "Si O O Si O O O O O O O O O O Si O O O O Si O Si O Si O O O Si O O Si O Si Si O O O O O Si O O Si Si Si Si Si O O O O O O Si Si O O O Si Si Si Si O O O O O O Si Si O O O O Hf O O Hf Hf O O Hf O O O O O Hf Hf O O Hf Hf O O Hf O O O O O Hf O O O Hf Hf Hf O O Hf O O O Hf O O O O O O O O Hf O Hf Hf Hf Hf O O O O O O O O Hf Hf Hf Hf O O O Pr O Pr O Pr Pr O O O O Pr O O P Pr O O O O P O O", "tags": "1001111100110100100000001010110110011001000101000001100100111100111110012212212222211111122211212111212122211212122211221122112121112212122211111111111111111111111111", "positions_angstrom": [[5.264, 5.19, 10.093], [6.033, 1.217, 6.526], [3.886, 8.082, 8.842], [2.965, 5.286, 12.056], [0.501, 2.882, 11.508], [9.797, 7.542, 10.717], [10.265, 1.387, 9.541], [6.202, 3.928, 10.459], [4.447, 2.524, 8.252], [1.002, 2.716, 5.489], [2.581, 3.895, 12.776], [7.696, 1.739, 10.693], [8.086, 0.843, 8.212], [1.603, 7.777, 9.999], [3.244, 1.565, 8.782], [6.092, 9.52, 8.058], [1.546, 6.087, 11.848], [9.304, 9.105, 8.26], [6.905, 5.936, 6.254], [1.547, 9.244, 6.093], [5.449, 5.414, 8.505], [9.769, 4.477, 8.722], [0.288, 3.91, 7.621], [2.596, 6.413, 6.216], [7.476, 7.9, 9.831], [10.462, 9.365, 5.814], [8.788, 10.005, 10.527], [6.982, 0.121, 7.228], [3.96, 6.062, 13.112], [3.729, 4.978, 10.647], [2.14, 1.703, 6.104], [4.79, 2.082, 17.766], [4.676, 6.023, 14.573], [4.805, 9.402, 9.029], [7.857, 9.764, 6.16], [8.781, 3.634, 9.627], [0.102, 9.963, 14.048], [8.753, 5.523, 8.031], [1.642, 5.239, 5.618], [1.132, 3.199, 12.954], [5.622, 3.816, 6.353], [9.032, 7.354, 6.197], [8.516, 5.862, 6.467], [6.379, 7.956, 11.016], [4.952, 2.414, 6.702], [0.919, 1.558, 10.654], [9.152, 8.893, 6.625], [4.192, 6.049, 6.196], [2.104, 0.169, 5.552], [2.278, 7.878, 5.511], [9.487, 4.816, 5.606], [2.475, 1.804, 10.177], [0.918, 0.269, 11.613], [5.515, 5.344, 6.869], [2.284, 7.912, 8.593], [5.315, 9.222, 10.589], [2.138, 6.531, 7.771], [2.01, 1.713, 7.74], [8.702, 0.91, 9.721], [1.29, 10.604, 13.195], [0.635, 6.624, 10.597], [7.686, 3.359, 10.813], [3.814, 0.082, 8.62], [1.738, 9.137, 7.696], [0.258, 5.339, 9.713], [1.43, 1.737, 13.686], [5.682, 6.515, 10.899], [2.672, 9.812, 13.306], [8.934, 8.585, 9.797], [0.465, 4.179, 6.031], [3.65, 2.209, 5.754], [6.668, 8.282, 12.542], [7.248, 10.472, 23.952], [2.0, 3.461, 23.97], [5.336, 8.527, 19.422], [2.001, 10.466, 23.957], [4.444, 6.958, 24.018], [1.792, 8.769, 19.822], [5.873, 3.462, 22.478], [9.688, 3.465, 24.016], [7.248, 3.469, 23.946], [0.628, 10.467, 22.486], [9.689, 6.968, 24.009], [1.884, 0.498, 16.056], [1.842, 9.058, 17.896], [7.273, 8.86, 18.891], [5.876, 3.649, 20.365], [5.098, 3.98, 16.681], [6.89, 5.198, 19.362], [2.0, 6.968, 23.968], [4.444, 3.456, 24.013], [0.63, 3.468, 22.495], [3.43, 5.096, 20.061], [8.568, 3.949, 19.72], [10.013, 5.216, 22.2], [8.002, 1.574, 17.018], [2.036, 8.714, 22.006], [1.001, 10.544, 20.386], [8.96, 10.392, 20.439], [8.19, 10.253, 16.409], [7.285, 8.716, 22.001], [10.185, 5.214, 19.584], [10.011, 8.718, 22.194], [0.332, 7.396, 20.258], [2.039, 5.219, 22.013], [8.543, 8.717, 23.583], [3.292, 1.709, 23.591], [8.871, 1.855, 19.999], [1.729, 5.353, 19.224], [7.286, 5.224, 21.997], [5.198, 1.777, 19.693], [4.443, 10.459, 24.016], [8.524, 6.452, 19.719], [9.689, 10.467, 24.009], [8.539, 1.716, 23.58], [7.283, 1.717, 21.994], [7.167, 1.656, 18.947], [4.284, 4.94, 18.311], [10.012, 1.72, 22.196], [4.756, 1.71, 22.194], [5.674, 10.389, 20.418], [5.797, 6.956, 17.962], [4.762, 5.213, 22.203], [3.292, 8.708, 23.592], [3.698, 5.345, 15.733], [3.414, 0.481, 17.296], [8.54, 5.216, 23.583], [8.59, 8.509, 20.238], [5.874, 10.462, 22.483], [9.695, 1.563, 18.244], [5.46, 1.342, 13.468], [2.123, 2.2, 17.894], [2.036, 1.721, 22.006], [4.76, 8.71, 22.2], [9.192, 2.568, 15.814], [7.25, 6.968, 23.962], [3.416, 7.542, 19.689], [0.63, 6.967, 22.491], [5.879, 6.963, 22.488], [3.295, 5.21, 23.596], [1.877, 1.868, 19.783], [6.855, 4.302, 17.544], [4.901, 7.589, 15.056], [3.405, 3.106, 20.245], [8.285, 4.214, 14.415], [4.575, 9.226, 17.675], [6.992, 8.15, 16.523], [6.462, 2.311, 15.616], [0.089, 9.547, 16.204], [3.295, 7.118, 17.204], [8.104, 3.891, 12.241], [5.844, 6.777, 20.446], [0.814, 7.036, 16.14], [9.325, 7.75, 17.449], [0.984, 2.672, 15.951], [10.09, 5.288, 17.522], [4.089, 2.659, 15.266], [5.2, 1.656, 14.912], [4.862, 9.53, 13.302], [5.984, 5.089, 14.879], [0.224, 3.977, 14.02], [3.41, 0.486, 19.407], [0.406, 3.264, 20.371], [9.94, 6.552, 16.613], [4.87, 10.793, 15.608], [8.907, 6.309, 15.479]]}, "notes_on_the_results": {"known_limit": "Where our DFT code holds a lanthanide's 4f shell in the core, it uses pslibrary's PAW files with an added f projector. That projector was set by agreement with VASP, so a repeat in VASP isn't wholly independent. "}, "run_times": ["melt and quench of 2 cells with the learned potential PET-MAD, 64 runs (166 atoms): 2,110 to 5,185 s each on 4 vCPUs (AMD EPYC, Intel Xeon).", "r²SCAN relaxation in our DFT code, 127 runs (166 atoms): 153 to 1,042 s each on 16 vCPUs (AMD EPYC, Intel Xeon).", "HSE06 single point in our DFT code, 4 runs (166 atoms): 473 to 722 s each on 16 vCPUs (AMD EPYC)."]}